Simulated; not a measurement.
{"formula": "Be2Sn2As3P", "space_group": "C2", "property": "point defect", "of": {"defect": "As vacancy", "site": ["As", "2a", 0, 0.7955, 0]}, "method": {"name": "DD-RSH-CAM supercell at one k-point, with the atoms held where r²SCAN left them after a search in PBEsol, and corrected for its size", "program": "VASP 6.6.1, with our DFT code for the band gap and the permittivities, and pydefect 0.10.1 for the correction", "known_error": "Seven anion vacancies' levels were 0.2 eV from measured ones on average."}, "values": {"host_band_gap_eV": 1.38, "stable_charges": [1, 0, -1], "transition_levels": [{"charges": "+1/0", "above_valence_band_eV": 0.66, "below_conduction_band_eV": 0.72}, {"charges": "0/-1", "above_valence_band_eV": 0.92, "below_conduction_band_eV": 0.46}]}, "structure": {"cell": {"a": 12.473, "b": 5.562, "c": 5.561, "beta": 116.28}, "sites": [["Be", "4c", 0.1214, 0, 0.3804], ["Sn", "4c", 0.1241, 0.4876, 0.87], ["As", "2a", 0, 0.7955, 0], ["As", "4c", 0.2499, 0.7439, 0.6952], ["P", "2b", 0, 0.1954, 0.5]], "relaxed_in": "r²SCAN", "starting_structure": "a calculated one from the Open Quantum Materials Database"}, "ground_state": {"method": "r²SCAN", "program": "our DFT code", "energy_above_hull_meV_per_atom": 3, "magnetic_order": "none"}, "notes_on_the_results": {"notes": ["Charges from +3 to −1 were calculated, in a supercell of 48 atoms whose images lie 10.4 Å apart. There, at one mean-value k-point, away from Γ, VASP relaxed 13 defect structures with PBEsol, and then, with r²SCAN, the best at each charge that the defect held. A relaxation stops, often at its first step in the second functional, once it is predicted to gain under 4 meV more in the first or 8 meV in the second, and that gain is counted. One that runs out of steps may have up to 50 meV left. The size correction (after Kumagai and Oba) uses a static permittivity of 12.8 to 13.1 by axis. Of two sites it is on the one that is lowest at a charge of +3, by 0.01 eV in PBEsol. Its other charges were started only there, and on another site its levels may differ.", "VASP then ran DD-RSH-CAM on three of the defect's structures and on the perfect cell, with the atoms held. Those are the states that were stable in r²SCAN or might become so, and the hybrid hasn't tested any other charge. The valence-band top is the perfect cell's highest level, moved by r²SCAN's step from its k-point to the true top, and the gap of 1.4 eV is DD-RSH-CAM's by our DFT code. These values leave out spin–orbit coupling, which narrows the ground state's gap by 0.09 eV. DD-RSH-CAM's share of exact exchange falls from 100% at short range to 9% at long range, which is the inverse of the crystal's electronic permittivity, and is half way between at 0.4 Å.", "As the Fermi level rises through the gap, the defect's charge goes from +1 to 0, then −1. (+1/0) lies 0.66 eV above the valence-band top and 0.72 eV below the conduction-band bottom. (0/−1) lies 0.92 eV above the valence-band top and 0.46 eV below the conduction-band bottom.", "Counting from the valence-band top, the study from r²SCAN's energies, in HSE06's gap of 1.4 eV, has (+1/0) at 0.57 eV; (0/−1) at 0.88 eV. That puts (+1/0) 0.80 eV and (0/−1) 0.48 eV below HSE06's conduction-band bottom.", "At a charge of +1, its 2 nearest Be (at first 2.29 Å away) move about 0.45 Å outwards, and its 2 nearest Sn (at first 2.62 Å away) move about 0.3 Å inwards. At a charge of 0, with one unpaired electron and 69% of the atoms' spin on two Sn and two As, its 2 nearest Be (at first 2.29 Å away) move about 0.4 Å outwards, and its 2 nearest Sn (at first 2.62 Å away) move about 0.35 Å inwards. At a charge of −1, its 2 nearest Be (at first 2.29 Å away) move about 0.4 Å outwards, and its 2 nearest Sn (at first 2.62 Å away) move about 0.4 Å inwards.", "The remaining notes are on the crystal's structure and ground state.", "At its size, the gap in r²SCAN is typically 20 to 40% too narrow, by our tests, and can be under half the real one."]}, "run_times": {"this_property": ["Our DFT code, r²SCAN DFPT permittivity and Born charges with their ground state (8 atoms, 128 k-points, 432-point k-mesh for the density and further k-points of its own for the field's response): 76 s on 16 vCPUs (AMD EPYC).", "Our DFT code, RPA@r²SCAN dielectric matrix at one q-point with its ground state (8 atoms, 4 k-points, 722 empty bands, 150 eV screening cutoff): 18 s on 16 vCPUs (Intel Xeon).", "Our DFT code, DD-RSH-CAM single point (8 atoms, 5×5×5 k-mesh): 8.6 min on 16 vCPUs (AMD EPYC 7R43).", "Our DFT code, DD-RSH-CAM's screened stand-in single point with band energies (8 atoms, 5×5×5 k-mesh, bands at 3 k-points): 3.4 min on 16 vCPUs (Intel Xeon).", "Our DFT code, r²SCAN single point (8 atoms, 48 k-points): 5 s on 4 vCPUs (AMD EPYC 9R45).", "Our DFT code, HSE06 single point with band energies (8 atoms, 5×5×5 k-mesh, bands at 3 k-points): 2.9 min on 16 vCPUs (AMD EPYC).", "Our DFT code, r²SCAN single point with band energies (8 atoms, 135 k-points, bands at 4 k-points): 10 s on 4 vCPUs (Intel Xeon 6975P-C).", "Our DFT code, r²SCAN DFPT Γ-point phonons, permittivity and Born charges with their ground state (8 atoms, 128 k-points, 432-point k-mesh for the density and further k-points of its own for the field's response): 55 s on 16 vCPUs (AMD EPYC).", "pydefect, finite-size charge corrections, 14 runs: 1 to 3 s each on 4 vCPUs, summing to 28 s.", "Its runs, timed or not, include those on the perfect crystal, and the semilocal search for the defect's structures."]}}